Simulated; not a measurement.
{"formula": "Hf4CNS2", "space_group": "P-3m1", "property": "electric field gradients and quadrupole couplings", "method": {"name": "r²SCAN", "program": "dft", "known_error": "In our tests on 74 crystals, 83 quadrupole couplings of various elements lay typically 10% from the measured ones, and within 25% four times in five, though small ones can be far off."}, "notes": ["The gradients are for atoms at rest. Vzz is the tensor's principal value of largest size. A coupling is the size of eQVzz/h, for the isotope's tabulated quadrupole moment Q (Stone, IAEA, INDC(NDS)-0833, 2021). A site's number counts its element's sites in the structure's order.", "Spin–orbit coupling is left out, which can move the gradients at and beside Hf. In our tests it moved some heavy elements' by next to nothing, and Bi's in Bi₂Se₃ by over half."], "caution": "Some of these results are doubtful; see the notes after them.", "structure": {"cell": {"a": 3.366, "c": 11.908}, "sites": [["Hf", "2d", "1/3", "2/3", 0.1004], ["Hf", "2d", "1/3", "2/3", 0.4032], ["C", "1a", 0, 0, 0], ["N", "1b", 0, 0, 0.5], ["S", "2d", "1/3", "2/3", 0.7457]], "relaxed_in": "r²SCAN", "starting_structure": "a calculated one from the Open Quantum Materials Database"}, "values": {"sites": {"Hf1": {"Vzz_1e21_V_per_m2": 4.86, "asymmetry": 0.0, "isotope": "177Hf", "quadrupole_coupling_size_MHz": 396, "highest_NQR_line_MHz": 84.9}, "Hf2": {"Vzz_1e21_V_per_m2": 1.58, "asymmetry": 0.0, "isotope": "177Hf", "quadrupole_coupling_size_MHz": 129, "highest_NQR_line_MHz": 27.5}, "C": {"Vzz_1e21_V_per_m2": 0.45, "asymmetry": 0.0}, "N": {"Vzz_1e21_V_per_m2": -0.15, "asymmetry": 0.0, "Vzz_axis": "along c", "isotope": "14N", "quadrupole_coupling_size_MHz": 0.075, "highest_NQR_line_MHz": 0.056}, "S": {"Vzz_1e21_V_per_m2": 3.76, "asymmetry": 0.0, "isotope": "33S", "quadrupole_coupling_size_MHz": 6.3, "highest_NQR_line_MHz": 3.15}}}, "ground_state": {"method": "r²SCAN", "program": "dft", "energy_above_hull_meV_per_atom": 79, "magnetic_order": "none"}, "notes_on_the_results": {"notes": ["By Löwdin's projections, N's p orbital along the axis of Vzz holds 1.40 electrons, and the two across it 1.38 each on average. These counts move charge from anions to cations, so they compare only between sites with like neighbours, and to about 0.03 electron. In our tests an imbalance of under 0.2 electron followed the gradient poorly.", "At Hf1, Hf2, C and S, a coarser mesh of k-points may change the gradient by up to a quarter, or by 0.04 × 10²¹ V/m² where it is small."]}, "run_times": {"this_property": ["r²SCAN single point with electric field gradients, 2 runs (8 atoms): 22 s (1,800 k-points) and 37 s (4,032 k-points) on 16 vCPUs (Intel Xeon).", "r²SCAN single point (8 atoms, 972 k-points): 44 s on 4 vCPUs (Intel Xeon).", "Together these used 19 vCPU-minutes."]}}